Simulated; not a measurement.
{"formula": "Zr4TaAl3", "space_group": "I4/mcm", "property": "electric field gradients and quadrupole couplings", "method": {"name": "r²SCAN", "program": "dft", "known_error": "In our tests on 74 crystals, none a known magnet or with a U, 83 quadrupole couplings lay typically 10% from the measured ones, but small ones can be far off, and in four salts with nearly degenerate d orbitals Fe's Mössbauer splittings were mostly 1.6 to 3 times too large."}, "notes": ["The gradients are for atoms at rest. Vzz is the tensor's principal value of largest size. A coupling is the size of eQVzz/h, for the isotope's tabulated quadrupole moment Q (Stone, IAEA, INDC(NDS)-0833, 2021). A site's number counts its element's sites in the structure's order.", "Spin–orbit coupling is left out, which can move the gradients at and beside Ta. In our tests it moved some heavy elements' by next to nothing, and Bi's in Bi₂Se₃ by over half.", "The gradients are those of the magnetic state, whose order, uneven filling of the orbitals or slight distortion can give a site a gradient or an asymmetry that the structure's symmetry forbids. Where it makes a site's atoms differ, the largest is given. An NQR line leaves out the hyperfine field of that order, which would split it.", "The remaining notes are on the crystal's structure and ground state.", "r²SCAN can give a metal moments that are too large, or that the real one lacks, and can choose the wrong order."], "caution": "Some of these results are doubtful; see the notes after them.", "structure": {"cell": {"a": 10.903, "c": 5.36}, "sites": [["Zr", "16k", 0.0806, 0.2235, 0], ["Ta", "4b", 0, 0.5, 0.25], ["Al", "4a", 0, 0, 0.25], ["Al", "8h", 0.1577, 0.6577, 0]], "relaxed_in": "r²SCAN", "starting_structure": "a calculated one, made by putting other elements into a structure from the Materials Project or the Crystallography Open Database and relaxing it with the learned potential PET-OMat"}, "values": {"sites": {"Zr": {"Vzz_1e21_V_per_m2": 3.86, "asymmetry": 0.58, "isotope": "91Zr", "quadrupole_coupling_size_MHz": 16.4, "highest_NQR_line_MHz": 4.66}, "Ta": {"Vzz_1e21_V_per_m2": 14.3, "asymmetry": 0.0, "isotope": "181Ta", "quadrupole_coupling_size_MHz": 1099, "highest_NQR_line_MHz": 235}, "Al1": {"Vzz_1e21_V_per_m2": 1.05, "asymmetry": 0.0, "Vzz_axis": "along c (towards a neighbouring Al)", "isotope": "27Al", "quadrupole_coupling_size_MHz": 3.71, "highest_NQR_line_MHz": 1.11}, "Al2": {"Vzz_1e21_V_per_m2": -0.63, "asymmetry": 0.31, "Vzz_axis": "at right angles to c", "isotope": "27Al", "quadrupole_coupling_size_MHz": 2.25, "highest_NQR_line_MHz": 0.662}}}, "ground_state": {"method": "r²SCAN", "program": "dft", "energy_above_hull_meV_per_atom": 37, "magnetic_order": "antiferromagnetic"}, "notes_on_the_results": {"notes": ["By Löwdin's projections, Al1's p orbital along the axis of Vzz holds 0.74 electrons, and the two across it 0.90 each on average; Al2's p orbital along the axis of Vzz holds 0.86 electrons, and the two across it 0.87 each on average. These counts move charge from anions to cations, so they compare only between sites with like neighbours, and to about 0.03 electron. In our tests an imbalance of under 0.2 electron followed the gradient poorly.", "At Zr and Ta, a coarser mesh of k-points may change the gradient by up to a quarter, or by 0.04 × 10²¹ V/m² where it is small."]}, "run_times": {"this_property": ["r²SCAN single point with electric field gradients, 2 runs (32 atoms, spin-polarised): 40 s (80 k-points) and 60 s (160 k-points) on 16 vCPUs (AMD EPYC).", "r²SCAN single point (32 atoms, 160 k-points, spin-polarised): 82 s on 16 vCPUs (AMD EPYC).", "Together these used 49 vCPU-minutes."]}}